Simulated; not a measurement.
{"title": "the first reaction of Cl• near the Si–Si back bond of (*Ge)(*Si)SiCl₂, on Si₀.₅Ge₀.₅(100)-(2×1), with one Cl on each dimer atom (after 1 Cl₂)", "sort": "an etchant's first reaction at a bond", "process": "chemical etching, by neutral molecules or atoms in a vacuum, with no ions, light or solvent", "equation": "the surface + Cl(g) → Cl (on the site's own Si49), with the surface's Ge41–Si49 parted", "notation": "A star marks an atom that is bound to the rest of the solid, a dot a dangling bond, and (g) one molecule or atom in the gas.", "surface": "Si₀.₅Ge₀.₅(100)-(2×1), with one Cl on each dimer atom. The surface had already been through (*Ge)(*GeCl)(*Si)SiCl + Cl₂(g) → (*Ge)(*Si)SiCl₂ + *GeCl₂. Each earlier step gave the lowest such product that a search found, whatever its barrier.", "molecules": ["Cl, chlorine atom"], "method": {"slab": "The slab was cut from the bulk crystal, with 7 atomic layers and an H-capped back. The lowest 2 layers and their H are held. For this record DFT relaxed all but the 32 held atoms of the slab's 82 (Ge₂₈Si₂₈H₁₆Cl₁₀), in a periodic cell of 11.07 by 11.07 Å at 90° (1.22 nm²) that is 27.5 Å high.", "dft": "Plane-wave PAW DFT, with a cutoff of 510 eV (around which the plane waves fade out), a 2×2 mesh of k-points shifted from Γ by 0.5 and 0.5 of a step, Gaussian smearing of 0.01 eV and a dipole correction. Each gas is one molecule in a box, at the same cutoff. Structures were converged on r²SCAN+rVV10's own forces, to 0.03 eV/Å unless a doubt says otherwise, by our optimiser, in which a learned potential only chooses the next point. Each energy is then a single point with a search for lower electronic states, magnetic ones included. The values in HSE06-D3(BJ), rev-vdW-DF2 and RPBE are such single points on r²SCAN+rVV10's structures, and not those methods' own minima or saddles. RPBE has no dispersion term, so can put a state that dispersion binds, as it does a large adsorbed molecule, far too high.", "search": "Paths were searched with the potential PET-MAD (PET-MAD-S 1.6, learned from r²SCAN without spin), with D3(BJ) added. From 2 choices of reacting atoms it relaxed 96 poses with the bonds half made, tried to climb from 4 of them to saddles, and drove the bonds from 10 other starts, and found 6 paths, repeats included. The choices were of these sorts: at the reacting atom; at its neighbour. 3 of the lowest paths were then tried in DFT. The record gives one that runs downhill from the gas if there is one, and otherwise the lowest, preferring those without side reactions. Each saddle has a negative curvature in DFT, and was followed down on both sides. A lower path, or another reaction altogether, may exist. Any barrier between the gas and the path's start wasn't searched for in DFT. Beside those counts, a second search from 22 new starts, with another learned potential, offered DFT two further paths. The path that is given came from it. Paths that begin after some other reaction were refused. That was so for 4 of the first search's tries, so another reaction may come first. DFT also relaxed an adsorbed form that an earlier search had met on this surface, for this step or another. That didn't give this record's adsorbed state.", "clusters": "A value “on a cluster” is the slab's in HSE06-D3(BJ), plus the named method's less HSE06-D3(BJ)'s on H12Cl3Ge4Si2, which is cut from each structure around the reacting atoms, with H on its 12 cut bonds. A gas is its own cluster. Those runs are the DFT code's, all-electron and scalar-relativistic, with the functionals in x2c-TZVPPall with added diffuse functions, and with no counterpoise correction. CCSD(T) is on restricted Hartree–Fock orbitals, with a frozen core and frozen natural orbitals, in x2c-TZVPPall, and MP2 adds the step to x2c-QZVPPall with diffuse functions, without extrapolating. Whatever the cluster leaves out, such as most of a molecule's binding by dispersion, stays the hybrid's. As a test of the cut, the change from r²SCAN+rVV10 to HSE06-D3(BJ) in the reaction energy differs by 0.04 eV between cluster and slab, or 1% of that value.", "zero_point_terms": "They are harmonic, from the vibrations of 6 atoms at and around the reacting bonds, with all the others held.", "warnings": "The optimiser's points go through the program's interface for dynamics, which can warn of a trajectory's energy whenever the search jumps to an unrelated structure. A real change of electronic state at a given structure shows against its single point, and is then listed as a doubt."}, "known_errors": ["For five abstractions of H from silanes and germane by H or Br atoms in the gas, whose measured activation energies are 0.03 to 0.22 eV, r²SCAN+rVV10 and HSE06-D3(BJ) gave no barrier, and CCSD(T) on r²SCAN+rVV10's paths was 67% too low, so all missed our mark. The highest step of one atom's removal didn't predict the measured activation energies of eight whole etches of Si and SiO₂, and missed our mark. Three of those, all by halogens or their atoms, had a stage for which no path to a stable product was found, and the other five were off by 0.8 eV on average (about 80%).", "In a random 44 steps with a whole barrier, a harder search from another seed moved that by a mean 0.04 eV (3%), and lowered no highest saddle by over 0.05 eV, but in two it found only a barrier 0.3 or 0.5 eV (5 or 48%) higher. Of eight with a partial or stray path, it lowered one by 1.05 eV (75% of those barriers' mean). Of 11 with no barrier, it gave a saddle in one. ", "Energies are electronic ones, extrapolated to no smearing, with no zero-point, thermal or entropy terms and no spin–orbit coupling. They hold for this slab and coverage, and the slab's size wasn't varied for this case.", "A surface that earlier steps prepared may not be in its lowest form. ", "Only this bond was searched, so the etchant may react more easily at another. "], "doubts": ["Semilocal DFT spreads an unpaired electron too widely, which usually lowers a radical's barriers, and can remove them.", "Spin–orbit coupling is left out. It lowers a free halogen atom more than a bound one, so energies from the gas are too low, slightly for Cl and most for I.", "The alloy is one random arrangement, with each layer half Ge and every dimer Si–Ge, whereas Ge gathers at a real face.", "Some of these results are doubtful; see the notes after them."], "reacting_bonds": {"mechanism_searched": "A search for the cleavage of just this bond found no path from the whole etchant and surface. So this one asked only for the radical's binding to either of its atoms, and the equation tells what followed. A further try then did find a path for that cleavage, which has a record of its own.", "how_the_search_began": "at the reacting atom", "bonds_to_form": ["Si49–Cl83"]}, "outcome": "One saddle was found on the path. The etchant first binds elsewhere (Ge41–Cl83), so the path starts from there.", "values": [{"quantity": "barrier, from where the etchant first binds", "definition": "The energy of the saddle less that of the path's start.", "eV": {"r²SCAN+rVV10": 0.22, "CCSD(T) on a cluster": null, "HSE06-D3(BJ)": 0.27, "rev-vdW-DF2": 0.21, "RPBE": 0.16, "ωB97M-V on a cluster": null}, "agreement": "The slab's 3 methods with dispersion span 0.06 eV, or 27% of r²SCAN+rVV10's value.", "zero_point_term_to_add_eV": {"r²SCAN+rVV10": -0.02}}, {"quantity": "saddle's energy from the gas", "definition": "The energy of the saddle less that of the reactants apart. It's negative where the saddle lies below the gas's level.", "eV": {"r²SCAN+rVV10": -1.0, "CCSD(T) on a cluster": null, "HSE06-D3(BJ)": -0.82, "rev-vdW-DF2": -1.16, "RPBE": -0.38, "ωB97M-V on a cluster": null}, "agreement": "The slab's 3 methods with dispersion agree on the sign, and span 0.34 eV, or 34% of r²SCAN+rVV10's value. RPBE, without dispersion, has the same sign as r²SCAN+rVV10.", "zero_point_term_to_add_eV": {"r²SCAN+rVV10": 0.01}}, {"quantity": "reverse barrier, for a part of the step", "definition": "The energy of the saddle less that of the path's end.", "eV": {"r²SCAN+rVV10": 1.43, "CCSD(T) on a cluster": null, "HSE06-D3(BJ)": 1.52, "rev-vdW-DF2": 1.09, "RPBE": 1.25, "ωB97M-V on a cluster": null}, "agreement": "The slab's 3 methods with dispersion span 0.43 eV, or 30% of r²SCAN+rVV10's value.", "zero_point_term_to_add_eV": {"r²SCAN+rVV10": -0.02}}, {"quantity": "adsorption energy", "definition": "The energy of the adsorbed complex less that of the reactants apart. It's negative where the gas binds, before it reacts. Only places near the reacting sites were searched.", "eV": {"CCSD(T) on a cluster": -0.2, "HSE06-D3(BJ)": -0.28, "rev-vdW-DF2": -0.49, "RPBE": -0.09, "ωB97M-V on a cluster": -0.24}, "zero_point_term_to_add_eV": {"r²SCAN+rVV10": 0.01}}, {"quantity": "reaction energy", "definition": "The energy of the path's end less that of the reactants apart. It's negative where the step releases energy. The product is the minimum in which this path ends, and may not be the lowest.", "eV": {"r²SCAN+rVV10": -2.43, "CCSD(T) on a cluster": -2.21, "HSE06-D3(BJ)": -2.34, "rev-vdW-DF2": -2.26, "RPBE": -1.63, "ωB97M-V on a cluster": -2.41}, "agreement": "The slab's 3 methods with dispersion agree on the sign, and span 0.17 eV, or 7% of r²SCAN+rVV10's value. RPBE, without dispersion, has the same sign as r²SCAN+rVV10.", "zero_point_term_to_add_eV": {"r²SCAN+rVV10": 0.03}}], "notes": ["CCSD(T) on a cluster gave no energy for the path's start and the saddle. A closed shell or a doublet on the cluster can't stand for the slab's spin.", "ωB97M-V on a cluster gave no energy for the path's start and the saddle. A closed shell or a doublet on the cluster can't stand for the slab's spin."], "states": {"about": "All of these are r²SCAN+rVV10's, unless a key names another method. An atom's number is its place in the cell, and a bonded neighbour is any atom within about 1.3 times the sum of the covalent radii, which at a saddle can be a mere contact. Energies count from the surface before the step, with any arriving gas far away. An imaginary wavenumber is from DFT's curvature along a direction that the optimiser's model gave, so its size is a lower limit. Bader's charges are left out where their basins were doubtful, and on a slab with covalent bonds between like atoms, where their signs can mislead. Löwdin's are on another scale, and are too positive by the electrons that their orbitals miss, as their mean shows. Atoms' moments are Hirshfeld's. A slab's gap and edges are those of the whole thin slab at its k-points, surface states and underside included, so they aren't the material's own. Those points omit Γ, so they can overstate even the slab's gap, and serve only to compare states. The dipole is the whole cell's, and is positive where its positive end is on top.", "in_order": [{"state": "the surface before the step", "is": "a minimum", "bonded_neighbours_Å": {"Si49": "Cl73 2.04, Cl81 2.06, Si42 2.34, Ge41 2.37"}, "loewdin_charges_e": {"Si49": 0.67, "mean of all atoms": 0.04}, "gap_eV": {"r²SCAN+rVV10": 1.39, "HSE06-D3(BJ)": 1.81}, "band_edges_from_the_vacuum_eV": {"r²SCAN+rVV10": {"highest_filled": -6.28, "lowest_empty": -4.89}, "HSE06-D3(BJ)": {"highest_filled": -6.56, "lowest_empty": -4.75}}, "dipole_e_Å": -0.89}, {"state": "the arriving gas", "is": "an atom of Cl", "bonded_neighbours_Å": {"Cl83": "none"}, "loewdin_charges_e": {"Cl83": 0.01, "mean of all atoms": 0.01}, "moments_muB": {"molecule": 1.0, "Cl83": 1.0}}, {"state": "the adsorbed complex", "is": "a minimum off the path, the lowest that was found with the gas whole, which may lie at another site", "lengths_Å": {"Cl83–Cl80": 2.66, "Cl83–Cl73": 3.46}, "bonded_neighbours_Å": {"Cl73": "Si49 2.03", "Cl80": "Ge56 2.19", "Cl83": "none"}, "loewdin_charges_e": {"Cl73": -0.15, "Cl80": -0.08, "Cl83": -0.21, "mean of all atoms": 0.04}, "moments_muB": {"cell": 1.0, "Cl83": 0.71, "Cl80": 0.2}, "gap_eV": {"r²SCAN+rVV10": 0.44, "HSE06-D3(BJ)": 1.02}, "dipole_e_Å": -1.12}, {"state": "the path's start", "is": "a minimum", "energy_eV": -1.22, "lengths_Å": {"Si49–Cl83": 3.35}, "bonded_neighbours_Å": {"Si49": "Cl73 2.04, Cl81 2.06, Si42 2.31, Ge41 2.40", "Cl83": "Ge41 2.28"}, "loewdin_charges_e": {"Si49": 0.66, "Cl83": -0.25, "mean of all atoms": 0.04}, "moments_muB": {"cell": 1.0, "Ge36": 0.31}, "gap_eV": {"r²SCAN+rVV10": 0.3, "HSE06-D3(BJ)": 0.58}, "dipole_e_Å": -0.96, "other_bonds_since_the_reactants": "Ge41–Cl83 formed"}, {"state": "the saddle", "is": "a saddle", "energy_eV": -1.0, "lengths_Å": {"Si49–Cl83": 2.67}, "imaginary_wavenumber_per_cm": 153, "bonded_neighbours_Å": {"Si49": "Cl81 2.04, Cl73 2.07, Cl83 2.67, Si42 2.35, Ge41 2.44", "Cl83": "Ge41 2.44, Si49 2.67"}, "loewdin_charges_e": {"Si49": 0.71, "Cl83": -0.25, "mean of all atoms": 0.04}, "moments_muB": {"cell": 1.0, "Ge36": 0.22, "Cl83": 0.17}, "gap_eV": {"r²SCAN+rVV10": 0.16, "HSE06-D3(BJ)": 0.44}, "dipole_e_Å": -0.97, "other_bonds_since_the_reactants": "Ge41–Cl83 formed"}, {"state": "the path's end", "is": "a minimum", "energy_eV": -2.43, "lengths_Å": {"Si49–Cl83": 2.05}, "bonded_neighbours_Å": {"Si49": "Cl81 2.04, Cl83 2.05, Cl73 2.05, Si42 2.39", "Cl83": "Si49 2.05"}, "loewdin_charges_e": {"Si49": 0.88, "Cl83": -0.15, "mean of all atoms": 0.04}, "moments_muB": {"cell": -1.0, "Ge41": -0.45}, "gap_eV": {"r²SCAN+rVV10": 0.75, "HSE06-D3(BJ)": 1.09}, "dipole_e_Å": -0.86, "other_bonds_since_the_reactants": "Ge41–Si49 parted"}]}, "structures": {"about": "Positions in Å of the reacting groups and the atoms that hold them, with the vacuum along +z. The minima and saddles are r²SCAN+rVV10's. The slab is periodic in its plane, so two bonded atoms may be printed a cell apart.", "the path's start": "Ge41 3.88 4.35 14.38; Si42 7.03 6.88 13.72; Si49 5.66 5.74 15.19; Cl73 4.98 7.30 16.32; Cl81 6.68 4.57 16.54; Cl83 2.46 5.11 15.99", "the saddle": "Ge41 4.02 4.28 14.14; Si42 7.03 6.84 13.81; Si49 5.52 5.82 15.29; Cl73 5.27 7.61 16.29; Cl81 6.28 4.55 16.70; Cl83 2.98 5.42 16.03", "the path's end": "Ge41 4.21 4.14 13.81; Si42 6.95 6.93 14.08; Si49 5.96 6.62 16.23; Cl73 5.67 8.62 16.57; Cl81 7.16 6.07 17.79; Cl83 4.09 5.82 16.49"}, "notes_on_the_results": {"doubts": ["The layer is crowded, with a Cl of the reacting atom 3.00 Å from another atom's, and the energies include that strain or its relief.", "By the path's end, Ge41–Si49 parted too. The search didn't ask for that, and the energies include it.", "One of the adsorbed forms that were tried reacted as DFT relaxed it, by this step or another, so there may be a way with no barrier.", "The program warned of the electronic state or energy of the path's start (changed spin)."]}, "run_times": ["search for the lowest product with the learned potential PET-MAD and D3(BJ), 2 runs (82 to 83 atoms): 156 to 223 s each on 16 vCPUs (AMD EPYC, Intel Xeon).", "r²SCAN+rVV10 relaxation, with the learned potential PET-MAD choosing the steps, 21 runs (80 to 83 atoms): 36 to 3,291 s each on 16 vCPUs (AMD EPYC, AMD EPYC 9755, Intel Xeon, Intel Xeon Platinum 8488C).", "r²SCAN+rVV10 single point, with a search for lower electronic states, 26 runs (80 to 83 atoms): 71 to 1,407 s each on 16 vCPUs (AMD EPYC, AMD EPYC 9755, Intel Xeon, Intel Xeon 6975P-C).", "r²SCAN+rVV10 relaxation of a molecule in the DFT code, with the learned potential PET-MAD choosing the steps, 2 runs (1 to 2 atoms): 10 to 75 s each on 8 vCPUs (AMD EPYC).", "r²SCAN+rVV10 single point of a molecule in the DFT code, with a search for lower electronic states, 2 runs (1 to 2 atoms): 13 to 127 s each on 8 vCPUs (AMD EPYC).", "relaxations with the learned potential PET-MAD and D3(BJ) (82 atoms): 105 s on 8 vCPUs (AMD EPYC).", "search for the step's paths with the learned potential PET-MAD and D3(BJ), 2 runs (83 atoms): 1,522 to 2,193 s each on 16 vCPUs (AMD EPYC).", "starts for a second search with the learned potential PET-MAD and D3(BJ), 2 runs (83 atoms): 227 to 236 s each on 8 vCPUs (AMD EPYC).", "searches for saddles and their ends with a learned potential, and not DFT, 2 runs (83 atoms): 30 to 133 s each on one shared H100.", "r²SCAN+rVV10 search for saddles and their ends in the DFT code, with the learned potential PET-MAD choosing the steps, 2 runs (83 atoms): 4,232 to 15,521 s each on 16 vCPUs (AMD EPYC 9755, Intel Xeon).", "rev-vdW-DF2 single point of a molecule in the DFT code, with a search for lower electronic states (1 atoms): 102 s on 8 vCPUs (AMD EPYC).", "RPBE single point of a molecule in the DFT code, with a search for lower electronic states (1 atoms): 35 s on 8 vCPUs (AMD EPYC).", "HSE06-D3(BJ) single point of a molecule in the DFT code, with a search for lower electronic states (1 atoms): 33 s on 8 vCPUs (AMD EPYC).", "rev-vdW-DF2 single point, with a search for lower electronic states, 5 runs (82 to 83 atoms): 60 to 174 s each on 16 vCPUs (AMD EPYC, Intel Xeon).", "RPBE single point, with a search for lower electronic states, 5 runs (82 to 83 atoms): 40 to 115 s each on 16 vCPUs (AMD EPYC, Intel Xeon).", "HSE06-D3(BJ) single point, with a search for lower electronic states, 2 runs (82 atoms): 18 s each on one H200.", "HSE06-D3(BJ) single point, with a search for lower electronic states (83 atoms): 795 s on 16 vCPUs (Intel Xeon).", "r²SCAN+rVV10 force constants by finite differences in the DFT code, 11 runs (82 to 83 atoms): 445 to 4,138 s each on 16 vCPUs (AMD EPYC, AMD EPYC 9755, Intel Xeon, Intel Xeon 6975P-C).", "r²SCAN+rVV10 force constants by finite differences in the DFT code (1 atoms): 80 s on 8 vCPUs (AMD EPYC).", "HSE06-D3(BJ) single point, with a search for lower electronic states, 2 runs (83 atoms): 22 to 34 s each on one H100.", "single points on a second search's paths with the learned potential PET-MAD and D3(BJ) (83 atoms): 98 s on 4 vCPUs (AMD EPYC).", "rev-vdW-DF2 single points on 3 structures in the DFT code, with a search for lower electronic states (83 atoms): 821 s on 16 vCPUs (Intel Xeon).", "RPBE single points on 3 structures in the DFT code, with a search for lower electronic states (83 atoms): 539 s on 16 vCPUs (AMD EPYC 9755).", "HSE06-D3(BJ) single points on 3 structures in the DFT code, with a search for lower electronic states (83 atoms): 71 s on one H100.", "single points of a molecule or a capped cluster in HSE06-D3(BJ), ωB97M-V, r²SCAN+rVV10, in a triple-zeta basis, in the DFT code, 6 runs (1 to 21 atoms): 4 to 330 s each on 8 vCPUs (AMD EPYC, AMD EPYC 9755, Intel Xeon).", "CCSD(T) of a molecule or a capped cluster in a triple-zeta basis, with MP2 in a quadruple-zeta one, in the DFT code, 5 runs (20 to 21 atoms): 120 to 3,266 s each on 32 vCPUs (Intel Xeon).", "CCSD(T) of a molecule or a capped cluster in a triple-zeta basis, with MP2 in a quadruple-zeta one, in the DFT code (1 atoms): 3 s on 8 vCPUs (AMD EPYC).", "search for open lines to the bond with the learned potential PET-MAD and D3(BJ) (83 atoms): 967 s on 16 vCPUs (AMD EPYC).", "r²SCAN+rVV10 search for a direct attack in the DFT code, with the learned potential PET-MAD choosing the steps, 5 runs (83 atoms): 2,568 to 9,459 s each on 16 vCPUs (AMD EPYC, Intel Xeon).", "first guesses at the step's saddles with the learned potential PET-MAD and D3(BJ) (83 atoms): 220 s on 16 vCPUs (AMD EPYC).", "relaxations with a learned potential, and not DFT (83 atoms): 54 s on one shared H100.", "checks of the proposed structures with the learned potential PET-MAD and D3(BJ) (83 atoms): 22 s on 8 vCPUs (Intel Xeon).", "search for an intact product with the learned potential PET-MAD and D3(BJ) (83 atoms): 303 s on 16 vCPUs (Intel Xeon).", "rev-vdW-DF2 single points on 2 structures in the DFT code, with a search for lower electronic states (83 atoms): 1,096 s on 16 vCPUs (Intel Xeon).", "RPBE single points on 2 structures in the DFT code, with a search for lower electronic states (83 atoms): 297 s on 16 vCPUs (AMD EPYC).", "HSE06-D3(BJ) single points on 2 structures in the DFT code, with a search for lower electronic states (83 atoms): 67 s on one H100."]}